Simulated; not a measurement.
{"formula": "AuRu2O3F6", "space_group": "Cm", "property": "orbital make-up of the electronic states", "method": {"name": "r²SCAN, with Löwdin's projections of the states", "program": "our DFT code", "known_error": "In our tests on 61 crystals, our DFT code and VASP agreed within 0.05 eV on a centre and 1 point on a share nine times in ten, but another choice of orbitals often changes a share by 10 to 60% of itself, and typically moves a centre by 0.1 eV, or by 0.3 for an early metal's d and 0.7 for a metal's p."}, "notes": ["Our DFT code projects the states on free atoms' orbitals, made orthogonal by Löwdin's method, and our own script averages over energy, so counts and shares are approximate.", "A shell's centre is the mean energy of the middle 80% of its filled states, over all its element's atoms, and its marks are the means around their 10% and 90% points. Its count includes its share of the bonds, so a formally empty shell has one too.", "What a shell has below the lowest energy that is counted, as in the 2s bands of N, O and F, is left out, so its count can be short.", "Energies are from the valence-band top, and states are counted down to −12 eV. A shell may have gaps between its marks, so its centre is a mean and needn't be a level. Weight in a distant band can pull a mark far out, and the centre too.", "The shares of the highest filled and the lowest empty state are means over any states that are degenerate with them. Those within 0.3 eV can differ, since a flatter band nearby can outweigh that state.", "The rest of the states lies in shells that aren't named, such as most elements' outer s, or in no orbital, as between the atoms. Most metals' empty p shells aren't projected on, so their neighbours' counts and shares take in part of that weight.", "These states are calculated without spin–orbit coupling, which would split Au 5d.", "The remaining notes are on the crystal's structure and ground state.", "The magnetic orders were compared without spin–orbit coupling, which is strong on Ru, and can change which is lowest.", "r²SCAN can choose the wrong magnetic order, or give one to a crystal that really has none."], "caution": "The crystal's structure or ground state is in some doubt; see the notes after the results.", "structure": {"cell": {"a": 9.005, "b": 5.48, "c": 7.48, "beta": 109.15}, "sites": [["Au", "2a", 0, 0, 0], ["Ru", "2a", 0.3281, 0, 0.6588], ["Ru", "2a", 0.5997, 0, 0.4031], ["O", "2a", 0.4209, 0, 0.473], ["O", "4b", 0.1919, 0.25, 0.5664], ["F", "2a", 0.2821, 0, 0.888], ["F", "2a", 0.7653, 0, 0.303], ["F", "4b", 0.4957, 0.2395, 0.7939], ["F", "4b", 0.4966, 0.2423, 0.205]], "relaxed_in": "r²SCAN", "starting_structure": "a calculated one from the Alexandria database"}, "values": {"filled_shells": {"Au 5d": {"electrons_per_atom": 9.1, "centre_eV": -2.8, "lower_mark_eV": -6.0, "upper_mark_eV": -1.5}, "Ru 4d": {"electrons_per_atom": 5.5, "centre_eV": -4.65, "lower_mark_eV": -7.8, "upper_mark_eV": -0.6}, "O 2p": {"electrons_per_atom": 4.7, "centre_eV": -4.12, "lower_mark_eV": -7.4, "upper_mark_eV": -1.0}, "F 2p": {"electrons_per_atom": 5.5, "centre_eV": -4.25, "lower_mark_eV": -6.8, "upper_mark_eV": -2.1}}, "shares_within_0.3_eV_of_the_valence_band_top_percent": {"O 2p": 39, "Ru 4d": 37, "F 2p": 15, "Au 5d": 7, "the rest": 3}, "shares_within_0.3_eV_of_the_conduction_band_bottom_percent": {"Au 5d": 41, "Ru 4d": 24, "F 2p": 20, "O 2p": 9, "the rest": 6}, "shares_of_the_highest_filled_state_percent": {"O 2p": 43, "Ru 4d": 33, "F 2p": 16, "Au 5d": 6, "the rest": 1}, "shares_of_the_lowest_empty_state_percent": {"Au 5d": 46, "Ru 4d": 25, "F 2p": 19, "O 2p": 2, "the rest": 8}, "other_spins_edge_below_the_valence_band_top_eV": 0.11, "other_spins_edge_above_the_conduction_band_bottom_eV": 0.45, "top_and_bottom_have_opposite_spins": true}, "ground_state": {"method": "r²SCAN", "program": "our DFT code", "energy_above_hull_meV_per_atom": 56, "magnetic_order": "ferrimagnetic"}, "notes_on_the_results": {"notes": ["The remaining notes are on the crystal's structure and ground state.", "The crystal's relaxation began in space group C2/m with 12 atoms in the primitive cell, and didn't keep that symmetry.", "Without a U, the gap in r²SCAN of a compound with moments on an open d shell can be several times too narrow."]}, "run_times": {"this_property": ["Our DFT code, r²SCAN single point with density of states (12 atoms, 196 k-points, 1,152-point k-mesh for the density of states, spin-polarised): 77 s on 16 vCPUs (AMD EPYC)."]}}